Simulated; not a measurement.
{"subject": "A step of wet etching: the Si–Si bond of SiH₂(OH)–SiH₂PH₂, attacked in water by HF, with 3 further water molecules", "context": "The cluster is a free molecule that stands for one site of phosphorus-doped silicon, with no lattice to hold it. The etchant is met in dilute HF. Clusters and etchants are crossed systematically, so this needn't be a workable etch, and one step's rate isn't a film's etch rate.", "cluster_smiles": "O[SiH2:1][SiH2:2]P", "etchant_smiles": "[FH:3]", "numbered_atoms": "1 is the centre, 2 leaves it, and 3 or an atom like it attacks. Protons on N, O, S and halogens are free to move, so the names are of the starting forms.", "total_charge": 0, "method": {"search": "A learned potential (OrbMol-v2), with a correction for the solvent that we fitted to DFT, searched at random for the complexes, intermediates and saddles, with protons passing directly or by way of the other molecules. It kept only paths on which the named etchant breaks the named bond, though a water may bind the centre too, and which leave the cluster's other bonds whole. So an attack by another of the molecules, on another bond or on a capping group may be faster. Most of that search ran on a quicker network that we taught to copy the potential, which then refined the lowest. All structures are closed shells, so no path by way of radicals, or of the solid's own electrons and holes, was searched.", "structures_and_vibrations": "B3LYP-D4 in PySCF, in a C-PCM continuum of water with SMD's radii (but at least 2 Å for metals), then converged the lowest candidates, followed each saddle downhill to both its ends by relaxations in short steps, and gave the vibrations, by differences of its forces. Its basis is def2-SVP on H to F, and def2-TZVP on heavier atoms without the main groups' f functions, with diffuse functions on N, chalcogens and halogens. Every structure, vibration and energy here is from DFT or beyond. ", "energies": "Final energies are single points by PySCF, in the def2-TZVPD basis with density fitting, in SMD's continuum of water at 25 °C, with SMD18's radii for Br and I and at least 2 Å for each metal. Elements past Kr have def2's scalar-relativistic core potentials, and there is no other relativity, no spin–orbit coupling and no counterpoise correction. The second continuum is C-PCM, with 1.2 times the van der Waals radii (1.32 Å for H, and at least 2.4 Å for metals) and no surface tensions. The values in a vacuum are on the same structures. There most ions with two or more negative charges don't bind their last electrons, which only the basis holds in. CCSD(T) is a composite estimate of its basis limit in a vacuum, with ωB97M-V's solvation energy added: Hartree–Fock in quadruple zeta, MP2's correlation extrapolated from triple and quadruple zeta (both by PySCF), and Psi4's DLPNO-CCSD(T) less its local MP2 in triple zeta, with its normal cut-offs, but for a tight one on pairs and looser ones on triples. The bases are jun-cc-pV(n+d)Z for H, B to F and Al to Cl, cc-pwCVnZ for the d block, and aug-cc-pwCVnZ less its highest diffuse shell for the heavier p block, with core potentials from Cu on. The d block's outer cores and the heavier p block's d shells are correlated, and other cores are frozen. On 14 small reactions of ours, the local approximation was 0.014 eV (0.6% of their mean size) from canonical CCSD(T) on average, and at most 0.04 eV (3%), and bound every complex a little too weakly.", "charges_and_bond_orders": "Charges, Wiberg's bond orders (both in intrinsic atomic orbitals) and frontier levels are ωB97M-V's in SMD. Atoms are numbered by their lines in that point's own structure, and angles are in degrees.", "free_energies": "A free energy adds to each method's energy the zero-point and thermal terms of a rigid rotor and harmonic oscillator, with Grimme's free-rotor entropy for soft modes, at 1 mol/L. Each state is the lowest arrangement that was found for it, with no symmetry number or entropy of conformers, so values are for one bond. Changes of conformer and of hydrogen bonds, the moves of protons away from an intermediate's centre or within the reactants' and products' complexes, and a metal's uptake of water are all taken to be fast.", "barriers_and_rates": "The barrier is the largest rise in free energy along the path, from the separate reactants, their complex, or any intermediate that is reached before that rise's top. B3LYP-D4, with estimated thermal terms, judges which minima off the path are so reached. But where such a minimum seemed deep enough to raise the barrier, and its way in lay within about 30 kJ/mol of that top, ωB97M-V at 25 °C settles it for all methods. Every method's barrier is along the path that is lowest by ωB97M-V, which needn't be its own lowest. Rates are Eyring's, with no tunnelling or recrossing. The continuum is that of pure water at 25 °C at every temperature, which is a rough stand-in for a hot or concentrated bath, and its own entropy is counted in the energy. Bringing molecules together costs a gas's entropy here, so a barrier from the separate reactants probably grows too fast with temperature, by roughly 15 kJ/mol in 100 K, and these rates give no reliable activation energy."}, "known_errors": "These calculations missed their check against measurements, in every method. On 31 measured rates of molecules in water, ωB97M-V's barriers are 13 kJ/mol (17%) off on average, which is over a hundredfold in rate. It orders 49 of 53 clearly different pairs of molecules' rates rightly, but its differences are about as far off as the measured ones are large. Against 19 etch rates of Si, Ge and their compounds, each taken as one site's barrier, it's 27 kJ/mol (30%) off, and orders only 16 of 21 clear pairs rightly, so it doesn't predict selectivities. Its 22 activation energies are 30 kJ/mol (51%) too low on average. No molecule tested an oxidation, fluoride's attack on Si, or any bond of Si or Ge but Si–O, and nothing tested HfO₂, ZrO₂, a low-k film or any III–V compound but AlN. For Si–Si and Si–H bonds, ωB97M-V's barriers are 4 kJ/mol (5%) off on average against five etch rates of silicon, in baths with no oxidant. In our own tests, three new searches in place of the one, with an earlier and less thorough way of following them up, moved 102 barriers by 4 kJ/mol (6%) on average, 13 of them by over 10, and by at most 26. Converging and vibrating the structures again in a triple-zeta basis on every atom moved 21 smaller cases' barriers by 1.2 kJ/mol (1.4%) on average, and by at most 4. The forces leave out the grid's response. Adding it, on a finer grid, moved 34 structures' free energies by 0.3 kJ/mol on average (0.4% of a typical barrier), and by at most 3.", "separate_reactants": {"about": "The zero of every level is the cluster alone at 1 mol/L, and the etchant together with its waters at 1 mol/L, each in the continuum.", "cluster": {"centre": "Si2", "centre's_charge": 0.87, "centre's_neighbours": [{"atoms": "Si2–Si3", "group": "SiH₂(P), which leaves", "length_ang": 2.347, "bond_order": 0.95, "charge": 0.33}, {"atoms": "Si2–O1", "group": "OH", "length_ang": 1.67, "bond_order": 0.74, "charge": -0.91, "hydrogen_bonds_accepted": 0, "angle_from_the_leaving_atom": 110}, {"atoms": "Si2–H6", "group": "H", "length_ang": 1.484, "bond_order": 0.93, "charge": -0.15, "angle_from_the_leaving_atom": 114}, {"atoms": "Si2–H7", "group": "H", "length_ang": 1.489, "bond_order": 0.9, "charge": -0.18, "angle_from_the_leaving_atom": 109}], "highest_filled_eV": -9.027, "lowest_empty_eV": 0.792}, "etchant_with_its_waters": {"molecules": "HF + 3 H₂O", "highest_filled_eV": -11.694}}, "mechanism": "associative: the centre takes a new group, and the bond breaks afterwards", "lowest_path_found": [{"point": "the reactants' complex", "molecules": "Si₂H₇PO + HF + 3 H₂O", "free_energy_at_25_C_kJ_per_mol": {"ωB97M-V": 26.1, "PBE0-D3(BJ)": 17.7, "r²SCAN-D4": 20.2, "LC-ωPBE-D3(BJ)": 22.8, "CCSD(T)": 27.8, "ωB97M-V in C-PCM": 23.7}, "energy_without_thermal_terms_by_ωB97M-V_kJ_per_mol": -28.2, "centre": "Si2", "centre's_charge": 0.87, "centre's_neighbours": [{"atoms": "Si2–Si3", "group": "SiH₂(P), which leaves", "length_ang": 2.353, "bond_order": 0.95, "charge": 0.33}, {"atoms": "Si2–O1", "group": "OH", "length_ang": 1.663, "bond_order": 0.75, "charge": -0.9, "hydrogen_bonds_accepted": 1, "angle_from_the_leaving_atom": 111}, {"atoms": "Si2–H10", "group": "H", "length_ang": 1.489, "bond_order": 0.91, "charge": -0.17, "angle_from_the_leaving_atom": 110}, {"atoms": "Si2–H11", "group": "H", "length_ang": 1.484, "bond_order": 0.93, "charge": -0.15, "angle_from_the_leaving_atom": 111}]}, {"point": "saddle 1", "what": "Between the two ends of its descents, Si2–F5 forms and H21 moves from F5 to O8.", "unstable_mode_per_cm": "148i", "that_mode_mostly_changes": ["Si2–F5", "F5–H21"], "free_energy_at_25_C_kJ_per_mol": {"ωB97M-V": 62.5, "PBE0-D3(BJ)": 61.2, "r²SCAN-D4": 57.0, "LC-ωPBE-D3(BJ)": 63.7, "CCSD(T)": 71.3, "ωB97M-V in C-PCM": 65.0}, "energy_without_thermal_terms_by_ωB97M-V_kJ_per_mol": 2.2, "centre": "Si2", "centre's_charge": 0.91, "centre's_neighbours": [{"atoms": "Si2–Si3", "group": "SiH₂(P), which leaves", "length_ang": 2.346, "bond_order": 0.94, "charge": 0.34}, {"atoms": "Si2–O1", "group": "OH", "length_ang": 1.7, "bond_order": 0.69, "charge": -0.87, "hydrogen_bonds_accepted": 1, "angle_from_the_leaving_atom": 118}, {"atoms": "Si2–F5", "group": "F", "length_ang": 2.141, "bond_order": 0.19, "charge": -0.65, "hydrogen_bonds_accepted": 1, "angle_from_the_leaving_atom": 81}, {"atoms": "Si2–H10", "group": "H", "length_ang": 1.52, "bond_order": 0.84, "charge": -0.25, "angle_from_the_leaving_atom": 100}, {"atoms": "Si2–H11", "group": "H", "length_ang": 1.483, "bond_order": 0.9, "charge": -0.18, "angle_from_the_leaving_atom": 118}], "other_changing_bonds": [{"atoms": "F5–H21", "length_ang": 1.326, "bond_order": 0.26}, {"atoms": "O8–H21", "length_ang": 1.074, "bond_order": 0.57}]}, {"point": "intermediate 1", "what": "an adduct", "molecules": "Si₂H₇POF⁻ + H₃O⁺ + 2 H₂O", "free_energy_at_25_C_kJ_per_mol": {"ωB97M-V": 54.5, "PBE0-D3(BJ)": 50.9, "r²SCAN-D4": 47.0, "LC-ωPBE-D3(BJ)": 55.7, "CCSD(T)": 62.2, "ωB97M-V in C-PCM": 58.8}, "energy_without_thermal_terms_by_ωB97M-V_kJ_per_mol": -8.9, "centre": "Si2", "centre's_charge": 0.97, "centre's_neighbours": [{"atoms": "Si2–Si3", "group": "SiH₂(P), which leaves", "length_ang": 2.356, "bond_order": 0.92, "charge": 0.3}, {"atoms": "Si2–O1", "group": "OH", "length_ang": 1.734, "bond_order": 0.63, "charge": -0.84, "hydrogen_bonds_accepted": 1, "angle_from_the_leaving_atom": 119}, {"atoms": "Si2–F5", "group": "F", "length_ang": 1.814, "bond_order": 0.35, "charge": -0.66, "hydrogen_bonds_accepted": 1, "angle_from_the_leaving_atom": 91}, {"atoms": "Si2–H10", "group": "H", "length_ang": 1.494, "bond_order": 0.88, "charge": -0.2, "angle_from_the_leaving_atom": 120}, {"atoms": "Si2–H11", "group": "H", "length_ang": 1.551, "bond_order": 0.78, "charge": -0.3, "angle_from_the_leaving_atom": 91}]}, {"point": "saddle 2", "what": "Between the two ends of its descents, Si2–Si3 breaks, H9 moves from O1 to Si3 and H21 moves from O8 to O1.", "unstable_mode_per_cm": "86i", "that_mode_mostly_changes": ["Si3–H9", "Si2–Si3"], "free_energy_at_25_C_kJ_per_mol": {"ωB97M-V": 83.1, "PBE0-D3(BJ)": 85.1, "r²SCAN-D4": 83.4, "LC-ωPBE-D3(BJ)": 101.7, "CCSD(T)": 90.8, "ωB97M-V in C-PCM": 90.8}, "energy_without_thermal_terms_by_ωB97M-V_kJ_per_mol": 27.4, "centre": "Si2", "centre's_charge": 1.41, "centre's_neighbours": [{"atoms": "Si2–Si3", "group": "SiH₂(P), which leaves", "length_ang": 3.479, "bond_order": 0.14, "charge": -0.2}, {"atoms": "Si2–O1", "group": "OH", "length_ang": 1.663, "bond_order": 0.7, "charge": -0.88, "hydrogen_bonds_accepted": 1, "angle_from_the_leaving_atom": 70}, {"atoms": "Si2–F5", "group": "F", "length_ang": 1.638, "bond_order": 0.59, "charge": -0.59, "hydrogen_bonds_accepted": 1, "angle_from_the_leaving_atom": 166}, {"atoms": "Si2–H10", "group": "H", "length_ang": 1.471, "bond_order": 0.89, "charge": -0.18, "angle_from_the_leaving_atom": 87}, {"atoms": "Si2–H11", "group": "H", "length_ang": 1.47, "bond_order": 0.87, "charge": -0.2, "angle_from_the_leaving_atom": 72}], "other_changing_bonds": [{"atoms": "Si3–H9", "length_ang": 2.452, "bond_order": 0.09}]}, {"point": "the products' complex", "molecules": "SiH₃OF + SiH₅P + 3 H₂O", "free_energy_at_25_C_kJ_per_mol": {"ωB97M-V": -96.2, "PBE0-D3(BJ)": -75.4, "r²SCAN-D4": -86.5, "LC-ωPBE-D3(BJ)": -81.9, "CCSD(T)": -92.8, "ωB97M-V in C-PCM": -96.9}, "energy_without_thermal_terms_by_ωB97M-V_kJ_per_mol": -145.0, "centre": "Si2", "centre's_charge": 1.45, "centre's_neighbours": [{"atoms": "Si2–Si3", "group": "SiH₃(P), which leaves", "length_ang": 4.205, "bond_order": 0, "charge": 0.57}, {"atoms": "Si2–O1", "group": "OH", "length_ang": 1.626, "bond_order": 0.81, "charge": -0.91, "hydrogen_bonds_accepted": 1}, {"atoms": "Si2–F5", "group": "F", "length_ang": 1.628, "bond_order": 0.61, "charge": -0.6, "hydrogen_bonds_accepted": 0}, {"atoms": "Si2–H10", "group": "H", "length_ang": 1.475, "bond_order": 0.87, "charge": -0.21}, {"atoms": "Si2–H11", "group": "H", "length_ang": 1.472, "bond_order": 0.89, "charge": -0.19}]}], "barrier": {"at_25_C_kJ_per_mol": {"ωB97M-V": 83.1, "PBE0-D3(BJ)": 85.1, "r²SCAN-D4": 83.4, "LC-ωPBE-D3(BJ)": 101.7, "CCSD(T)": 90.8, "ωB97M-V in C-PCM": 90.8}, "range_over_the_methods_kJ_per_mol": 18.6, "that_range_as_percent_of_ωB97M-V's_barrier": 22, "by_ωB97M-V_it_runs": "from the separate reactants to saddle 2", "its_parts_by_ωB97M-V_kJ_per_mol": {"energy_in_a_vacuum": 44.0, "the_continuum": -16.6, "zero_point_energy": 7.2, "thermal_enthalpy": -0.4, "minus_T_times_entropy": 48.9}, "the_same_rise_by_the_structures'_B3LYP-D4_kJ_per_mol": 96.2}, "rates": [{"celsius": 25, "barrier_by_ωB97M-V_kJ_per_mol": 83.1, "log10_of_the_rate_per_second_with_1_mol_per_L_of_etchant": {"ωB97M-V": -1.8, "PBE0-D3(BJ)": -2.1, "r²SCAN-D4": -1.8, "LC-ωPBE-D3(BJ)": -5.0, "CCSD(T)": -3.1, "ωB97M-V in C-PCM": -3.1}, "log10_of_the_dilute_rate_constant_from_the_separate_reactants_by_ωB97M-V_L_per_mol_s": -1.8}, {"celsius": 80, "barrier_by_ωB97M-V_kJ_per_mol": 92.7, "log10_of_the_rate_per_second_with_1_mol_per_L_of_etchant": {"ωB97M-V": -0.8, "PBE0-D3(BJ)": -1.1, "r²SCAN-D4": -0.9, "LC-ωPBE-D3(BJ)": -3.6, "CCSD(T)": -2.0, "ωB97M-V in C-PCM": -2.0}}], "other_minima": [{"point": "intermediate 2", "what": "an adduct", "molecules": "Si₂H₈POF + 3 H₂O", "free_energy_at_25_C_kJ_per_mol": {"ωB97M-V": 12.0, "PBE0-D3(BJ)": 16.3, "r²SCAN-D4": 18.4, "LC-ωPBE-D3(BJ)": 15.3, "CCSD(T)": 16.1, "ωB97M-V in C-PCM": 11.1}, "energy_without_thermal_terms_by_ωB97M-V_kJ_per_mol": -47.1, "centre": "Si2", "centre's_charge": 0.91, "centre's_neighbours": [{"atoms": "Si2–Si3", "group": "SiH₂(P), which leaves", "length_ang": 2.351, "bond_order": 0.96, "charge": 0.34}, {"atoms": "Si2–O1", "group": "OH₂", "length_ang": 2.192, "bond_order": 0.26, "charge": -0.75, "hydrogen_bonds_accepted": 0, "angle_from_the_leaving_atom": 87}, {"atoms": "Si2–F5", "group": "F", "length_ang": 1.702, "bond_order": 0.49, "charge": -0.65, "hydrogen_bonds_accepted": 0, "angle_from_the_leaving_atom": 97}, {"atoms": "Si2–H10", "group": "H", "length_ang": 1.478, "bond_order": 0.92, "charge": -0.17, "angle_from_the_leaving_atom": 119}, {"atoms": "Si2–H11", "group": "H", "length_ang": 1.478, "bond_order": 0.91, "charge": -0.18, "angle_from_the_leaving_atom": 118}]}], "net_reaction": {"about": "That bond's reaction with the neutral reagent, between separate molecules in the continuum with no explicit water, each at 1 mol/L but for water, which is pure. Against eight measured equilibria, ωB97M-V's net reactions are 28 kJ/mol (109%) too favourable for the four in which HF replaces a borate's OH, and 6 (47%) off on average for the rest. Against the NBS tables (Wagman et al., J. Phys. Chem. Ref. Data 11, Suppl. 2, 1982), ωB97M-V in SMD hydrates a lone HF 14 kJ/mol (43%) too weakly, and a water 4 kJ/mol (16%) too strongly, which by itself makes the side with HF too high.", "smiles": "F + O[SiH2][SiH2]P >> O[SiH2]F + [SiH3]P", "free_energy_at_25_C_kJ_per_mol": {"ωB97M-V": -149.4, "PBE0-D3(BJ)": -125.4, "r²SCAN-D4": -142.8, "LC-ωPBE-D3(BJ)": -133.4, "CCSD(T)": -144.4, "ωB97M-V in C-PCM": -152.2}, "energy_without_thermal_terms_by_ωB97M-V_kJ_per_mol": -142.0}, "other_saddles_or_held_points": {"about": "These are the structures' own B3LYP-D4 energies, with no thermal terms, above the reactants' complex. None is on the paths above.", "list": [{"between": ["the reactants' complex", "an adduct"], "is_a_saddle": false, "energy_kJ_per_mol": 43.0, "changing_bonds_ang": ["Si–O 3.37"]}, {"between": ["the reactants' complex", "intermediate 2"], "is_a_saddle": true, "energy_kJ_per_mol": 55.9, "changing_bonds_ang": ["O–H 1.58", "Si–F 1.91", "F–H 1.49", "O–H 1.26", "O–H 1.02", "O–H 1.16"]}, {"between": ["the products' complex", "an intermediate with the bond broken and a new group on the centre"], "is_a_saddle": true, "energy_kJ_per_mol": 60.1, "changing_bonds_ang": ["O–H 1.14", "O–H 1.57", "Si–H 1.94", "O–H 1.02"]}, {"between": ["intermediate 2", "an intermediate with the bond broken and a new group on the centre"], "is_a_saddle": true, "energy_kJ_per_mol": 88.3, "changing_bonds_ang": ["O–H 1.47", "Si–Si 3.15", "O–H 1.05"]}, {"between": ["the products' complex", "intermediate 2"], "is_a_saddle": true, "energy_kJ_per_mol": 90.4, "changing_bonds_ang": ["O–H 1.52", "Si–Si 3.00", "Si–H 2.48", "O–H 1.45", "O–H 1.04", "O–H 1.06"]}]}, "starts_in_the_search": 8828, "series": ["SiH₂(OH) bound to a substituted Si, in which what changes is the group that leaves", "SiH₂(OH)–SiH₂PH₂ with each etchant"], "structures_ang": {"the separate cluster": ["O 2.078 0.296 0.487", "Si 1.062 -0.996 0.191", "Si -0.855 -0.260 -0.948", "P -1.782 1.517 0.136", "H 1.685 1.099 0.863", "H 1.890 -1.956 -0.581", "H 0.650 -1.643 1.468", "H -1.884 -1.332 -1.028", "H -0.531 0.183 -2.331", "H -1.768 0.896 1.415", "H -0.546 2.196 0.326"], "the reactants' complex": ["O -0.548 -1.423 1.037", "Si 0.325 -2.302 -0.073", "Si 1.883 -0.940 -1.192", "P 0.765 0.671 -2.344", "F -0.167 2.752 1.664", "O 0.774 0.347 2.520", "O -2.776 -0.028 0.279", "O -1.441 2.214 -0.283", "H -0.047 -0.773 1.612", "H 1.031 -3.433 0.589", "H -0.666 -2.863 -1.024", "H 2.747 -0.241 -0.203", "H 2.753 -1.764 -2.075", "H 1.861 1.132 -3.120", "H 0.234 -0.194 -3.335", "H -0.724 2.524 0.808", "H 0.487 1.242 2.231", "H 1.723 0.311 2.325", "H -3.381 0.045 1.032", "H -2.028 -0.591 0.597", "H -1.993 1.404 -0.072", "H -0.813 1.912 -0.974"], "saddle 1": ["O 2.061 0.726 -0.323", "Si 1.031 2.008 -0.753", "Si -1.077 1.473 -1.632", "P -1.406 -0.781 -1.470", "F 0.035 1.432 1.053", "O -2.275 -1.765 1.631", "O 1.824 -1.685 0.894", "O -0.036 -0.609 2.311", "H 2.792 0.629 -0.953", "H 1.762 2.407 -2.026", "H 1.168 3.262 0.027", "H -2.208 2.109 -0.903", "H -1.199 1.888 -3.060", "H -0.190 -1.171 -2.091", "H -2.207 -0.931 -2.632", "H -0.910 -1.081 2.108", "H -2.179 -1.654 0.660", "H -2.277 -2.725 1.776", "H 2.661 -1.868 1.347", "H 1.963 -0.826 0.416", "H -0.030 0.314 1.764", "H 0.699 -1.150 1.858"], "intermediate 1": ["O -0.222 1.399 1.344", "Si -1.676 1.216 0.417", "Si -1.972 -0.729 -0.879", "P -0.759 -2.378 0.139", "F -0.752 2.019 -0.920", "O 2.112 0.876 0.467", "O 2.466 -1.667 0.677", "O 1.561 1.332 -1.992", "H -0.323 1.056 2.245", "H -2.660 2.336 0.319", "H -2.384 0.545 1.623", "H -1.494 -0.716 -2.291", "H -3.411 -1.131 -0.907", "H -1.383 -3.509 -0.448", "H -1.509 -2.408 1.344", "H 2.024 1.054 -0.539", "H 2.272 -0.128 0.586", "H 1.176 1.093 0.854", "H 2.712 -1.960 1.570", "H 1.568 -2.039 0.524", "H 0.656 1.641 -1.740", "H 1.999 2.099 -2.395"], "saddle 2": ["O -1.349 -0.434 -1.117", "Si -0.101 -0.083 -2.158", "Si -1.047 2.776 -0.416", "P 0.719 2.413 1.051", "F 0.337 -1.591 -2.624", "O 0.864 -3.510 -0.400", "O 0.466 -0.503 2.582", "O -0.746 -1.995 0.921", "H -1.690 0.439 -0.788", "H -0.532 0.608 -3.383", "H 1.102 0.467 -1.516", "H -2.023 3.252 0.649", "H -0.705 4.135 -1.005", "H 1.788 2.312 0.123", "H 1.108 3.678 1.571", "H -0.250 -1.393 1.609", "H 1.785 -3.502 -0.091", "H 0.886 -3.076 -1.272", "H -0.069 -2.624 0.477", "H -0.042 -0.390 3.402", "H -1.064 -1.392 0.179", "H 0.562 0.412 2.208"], "the products' complex": ["O 0.948 0.585 -1.579", "Si 0.859 -0.792 -2.440", "Si -0.479 -1.716 1.438", "P -2.391 -1.193 0.334", "F 0.889 -0.439 -4.029", "O -1.148 1.862 -0.688", "O 0.075 2.380 1.707", "O 2.332 1.105 0.776", "H -1.793 1.150 -0.522", "H -0.411 -1.510 -2.221", "H 2.068 -1.592 -2.182", "H -0.209 -0.639 2.421", "H 0.631 -1.768 0.457", "H -2.533 -2.448 -0.314", "H -3.259 -1.497 1.417", "H 3.068 1.708 0.596", "H -0.796 2.089 0.212", "H 0.112 1.085 -1.299", "H 0.927 1.940 1.464", "H 1.960 0.884 -0.107", "H -0.295 1.826 2.412", "H -0.553 -3.019 2.147"], "intermediate 2": ["O -0.619 -1.021 1.122", "Si -2.347 -0.839 -0.214", "Si -0.885 0.092 -1.802", "P -0.493 2.255 -1.198", "F -3.773 -0.734 -1.138", "O 3.024 -0.136 1.219", "O 1.628 -2.331 0.341", "O 0.710 1.304 1.792", "H -0.218 -0.176 1.438", "H -2.354 -2.304 -0.016", "H -2.796 0.020 0.902", "H -1.453 0.013 -3.176", "H 0.440 -0.581 -1.817", "H -1.804 2.728 -1.468", "H 0.074 2.692 -2.424", "H 0.151 -1.566 0.805", "H 3.549 0.345 0.562", "H 2.269 0.460 1.432", "H 1.646 -2.358 -0.628", "H 2.220 -1.575 0.585", "H 0.444 1.907 1.070", "H 0.589 1.805 2.615"]}, "run_times": ["search by a learned potential (OrbMol-v2) plus a model of solvation, 3 runs (11 to 22 atoms): 49 to 1,351 s each on 16 vCPUs (AMD EPYC).", "convergence of saddles, with the descents to their ends, by B3LYP-D4 in C-PCM water, in PySCF, 10 runs (22 atoms): 62 to 912 s each on 8 vCPUs (AMD EPYC, Intel Xeon).", "relaxation of the lowest candidates by B3LYP-D4 in C-PCM water, in PySCF, 4 runs (22 atoms): 222 to 360 s each on 8 vCPUs (AMD EPYC, Intel Xeon).", "vibrations by B3LYP-D4 in C-PCM water, in PySCF, 6 runs (22 atoms): 231 to 504 s each on 16 vCPUs (AMD EPYC).", "def2-TZVPD single points in PySCF, in four functionals in SMD water, and in ωB97M-V also in C-PCM and a vacuum, 13 runs (2 to 22 atoms): 11 to 538 s each on 4 vCPUs (AMD EPYC, Intel Xeon).", "relaxation of the lowest candidates by B3LYP-D4 in C-PCM water, in PySCF, 5 runs (2 to 11 atoms): 12 to 117 s each on 4 vCPUs (AMD EPYC, Intel Xeon).", "vibrations by B3LYP-D4 in C-PCM water, in PySCF, 5 runs (2 to 11 atoms): 7 to 154 s each on 4 vCPUs (AMD EPYC).", "search by a learned potential (OrbMol-v2) plus a model of solvation, 3 runs (2 to 7 atoms): 11 to 99 s each on 4 vCPUs (AMD EPYC)."]}